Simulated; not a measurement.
{"formula": "TiNbZn", "space_group": "P4/nmm", "property": "electric field gradients and quadrupole couplings", "method": {"name": "r²SCAN", "program": "dft", "known_error": "In our tests on 74 crystals, 83 quadrupole couplings of various elements lay typically 10% from the measured ones, and within 25% four times in five, though small ones can be far off."}, "notes": ["The gradients are for atoms at rest. Vzz is the tensor's principal value of largest size. A coupling is the size of eQVzz/h, for the isotope's tabulated quadrupole moment Q (Stone, IAEA, INDC(NDS)-0833, 2021)."], "caution": "Some of these results are doubtful; see the notes after them.", "structure": {"origin_choice": 2, "cell": {"a": 3.273, "c": 9.224}, "sites": [["Ti", "2c", 0.25, 0.25, 0.2447], ["Nb", "2c", 0.25, 0.25, 0.5877], ["Zn", "2c", 0.25, 0.25, 0.9242]], "relaxed_in": "r²SCAN", "starting_structure": "a calculated one from the Alexandria database"}, "values": {"sites": {"Ti": {"Vzz_1e21_V_per_m2": 1.46, "asymmetry": 0.0, "isotope": "49Ti", "quadrupole_coupling_size_MHz": 8.71, "highest_NQR_line_MHz": 1.87}, "Nb": {"Vzz_1e21_V_per_m2": 3.97, "asymmetry": 0.0, "Vzz_axis": "along c (towards a neighbouring Zn)", "isotope": "93Nb", "quadrupole_coupling_size_MHz": 30.7, "highest_NQR_line_MHz": 5.12}, "Zn": {"Vzz_1e21_V_per_m2": -4.32, "asymmetry": 0.0, "isotope": "67Zn", "quadrupole_coupling_size_MHz": 12.8, "highest_NQR_line_MHz": 3.83}}}, "ground_state": {"method": "r²SCAN", "program": "dft", "energy_above_hull_meV_per_atom": 98, "magnetic_order": "none"}, "notes_on_the_results": {"notes": ["By Löwdin's projections, Nb's d orbitals hold 4.53 electrons, and dxy + dx²−y² − (dxz + dyz)/2 − dz² is +0.01, with z along the axis of Vzz. These counts move charge from anions to cations, so they compare only between sites with like neighbours, and to about 0.03 electron. A positive imbalance makes Vzz more positive, but uneven p orbitals, which aren't counted, often outweigh it.", "At Ti and Zn, a coarser mesh of k-points may change the gradient by up to a quarter, or by 0.04 × 10²¹ V/m² where it is small."]}, "run_times": {"this_property": ["r²SCAN single point with electric field gradients (6 atoms, 3,888 k-points): 21 s on 16 vCPUs (Intel Xeon).", "r²SCAN single point with electric field gradients (6 atoms, 1,960 k-points): 24 s on 4 vCPUs (Intel Xeon).", "r²SCAN single point (6 atoms, 864 k-points): 19 s on 4 vCPUs (Intel Xeon).", "Together these used 8.5 vCPU-minutes."]}}